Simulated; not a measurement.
{"formula": "Sr2ScTaO6", "space_group": "C2/m", "property": "quasiparticle band gap", "method": {"name": "G₀W₀ from r²SCAN, without phonons or spin–orbit coupling, but for the values that name the coupling", "program": "dft", "known_error": "In our tests on 47 oxides of early transition metals, G₀W₀ from r²SCAN was nearly always too wide: by 0.3 eV on average against ten band gaps, and by 1.2 against 37 edges of absorption. With Ti, V or Cr that is probably partly because our basis is incomplete."}, "notes": ["For the gap with spin–orbit coupling, each band edge is moved as the coupling moves it in r²SCAN.", "Excitons absorb light below this gap: by some tens of meV in a covalent semiconductor, by up to several tenths of an eV in an oxide, and by 1 to 4 eV where molecular ions or separate groups, such as NO₂⁻ or VO₄³⁻, hold them.", "The DFT code gives the quasiparticle levels, and our own scripts extrapolate them in plane waves and k-points and interpolate them onto a denser mesh of k-points.", "Coordinates of k are in the reciprocal axes of the conventional cell."], "structure": {"cell": {"a": 9.852, "b": 5.699, "c": 5.729, "beta": 125.45}, "sites": [["Sr", "4i", 0.2498, 0, 0.744], ["Sc", "2a", 0, 0, 0], ["Ta", "2d", 0, 0.5, 0.5], ["O", "4i", 0.257, 0, 0.1916], ["O", "8j", 0.035, 0.2557, 0.2923]], "relaxed_in": "r²SCAN", "starting_structure": "a calculated one from the Alexandria database"}, "values": {"band_gap_eV": 5.69, "gap_type": "indirect, but nearly direct", "valence_top_at": "zone-boundary point k = (1, 0, 0)", "conduction_bottom_at": "Γ", "least_direct_gap_eV": 5.76, "least_direct_gap_at": "Γ", "numerical_error_eV": 0.08, "quasiparticle_weight_at_valence_top": 0.76, "quasiparticle_weight_at_conduction_bottom": 0.81, "gap_between_the_same_states_in_r²SCAN_eV": 3.94, "gap_between_the_same_states_with_bare_exchange_eV": 14.5, "band_gap_with_spin_orbit_eV": 5.65, "least_direct_gap_with_spin_orbit_eV": 5.72}, "ground_state": {"method": "r²SCAN", "program": "dft", "energy_above_hull_meV_per_atom": 0, "band_gap_eV": 3.94, "band_gap_with_spin_orbit_eV": 3.9, "magnetic_order": "none"}, "notes_on_the_results": {"notes": ["On 48 k-points, with the screening and the empty bands cut off at 100 eV, G₀W₀'s gap is an unconverged 5.34 eV. Extrapolating the mesh, from 16 and 48 points, changes that by +0.01 eV. Extrapolating the basis, by runs with harder PAW files and cutoffs of up to 260 eV on a coarser mesh, and by a remainder that is fitted to higher cutoffs in small cells, changes it by +0.34 eV. The numerical error is about ±0.08 eV, mostly from the basis."]}, "run_times": {"this_property": ["G₀W₀@r²SCAN quasiparticle energies with their ground state, 6 runs (10 atoms): from 13 s (4 k-points, 338 bands, 100 eV screening cutoff) to 90 s (48 k-points, 338 bands, 100 eV screening cutoff) on 4 vCPUs (Intel Xeon), summing to 4.0 min.", "r²SCAN single point with band energies, 2 runs (10 atoms, 4×4×4 k-mesh): 7 s (bands at 1 k-point) and 8 s (bands at 12 k-points) on 4 vCPUs (Intel Xeon).", "r²SCAN+SOC single point with band energies (10 atoms, 4×4×4 k-mesh, with a search for the band edges over many further k-points): 5 s on 16 vCPUs (AMD EPYC).", "Together these used 18 vCPU-minutes."]}}